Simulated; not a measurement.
{"series": "Core levels after adsorption of OHx on fluorinated monoclinic HfO₂(001), with 7.6 bridging F per nm²", "what_changes": "the number of H", "about": "These values are gathered from the members' own records, and the series may have further members that aren't given here. A pair of members is compared in the methods that have both. The methods disagree on it if two put it in opposite orders, each by more than any stated margin, and it's otherwise too close to tell if one is within that margin. Signs are counted likewise. A percentage is null where the mean size is within the margin. Agreement between methods doesn't show that they're right.", "quantities": [{"quantity": "O 1s binding energy from the clean face's vacuum level, in eV", "methods_and_checks": ["Plane-wave PAW DFT in VASP 6.6.1, as the difference of total energies with and without a core hole, corrected on a surface for the hole's periodic images. Each functional takes the same structure, which r²SCAN+rVV10 in our DFT code relaxed, mostly from a learned potential's proposal. Each element's binding energies are tied to one measured line, so the functionals' agreement on their size shows little, and it's their changes between members that test them. The runs have a frozen core, and on our test molecules r²SCAN's 2p shifts of Al, Si, P and S were on average 6 to 7% larger than all-electron PySCF's, by up to 0.6 eV, and some metals' were off by as large a share or more. A small shift whose initial- and final-state parts nearly cancel can be off by a larger one. A member with unlike atoms of an element gives the sort that its note names. Unless the quantity names an element, that atom can be of another element from one member to the next, as the one that binds comes first. Outside metals each face has its own zero, its vacuum level, so a change of binding energy between faces includes that of their potentials, and spectra wouldn't show it as it stands. Members can differ in their site and coverage, and their own records have the known errors."], "members": [{"member": "O", "note": "1s of O, bonded to O and 2 Hf of the surface; its own record has a doubt; its sort is unchecked against measurements. Its energy was slow to settle, probably as electrons drifted into a level that the hole pulls down, so every functional's value may include some or all of that transfer.", "r²SCAN": 538.25, "HSE06": 538.33, "PBEsol": 538.32}, {"member": "H2O", "note": "1s of O in H2O, bonded to 2 H, and to Hf of the surface; its sort is unchecked against measurements", "r²SCAN": 540.05, "HSE06": 540.09, "PBEsol": 539.93}], "agreement": {"margin": 0.1, "all methods": {"on_each_member's_sign": {"agree": 2, "disagree": 0}, "on_each_pair's_order": {"agree": 1, "disagree": 0}}, "HSE06 against r²SCAN": {"on_each_member's_sign": {"agree": 2, "disagree": 0}, "on_each_pair's_order": {"agree": 1, "disagree": 0}, "mean_difference": 0.06, "mean_absolute_difference_as_percent_of_the_mean_size": 0.0, "mean_absolute_difference_in_changes_between_members_as_percent_of_their_mean_size": 2.2}, "PBEsol against r²SCAN": {"on_each_member's_sign": {"agree": 2, "disagree": 0}, "on_each_pair's_order": {"agree": 1, "disagree": 0}, "mean_difference": -0.025, "mean_absolute_difference_as_percent_of_the_mean_size": 0.0, "mean_absolute_difference_in_changes_between_members_as_percent_of_their_mean_size": 10.6}}}, {"quantity": "shift from the substrate's own line, of a surface atom that the species has changed, in eV", "methods_and_checks": ["Plane-wave PAW DFT in VASP 6.6.1, as the difference of total energies with and without a core hole, corrected on a surface for the hole's periodic images. Each functional takes the same structure, which r²SCAN+rVV10 in our DFT code relaxed, mostly from a learned potential's proposal. Each element's binding energies are tied to one measured line, so the functionals' agreement on their size shows little, and it's their changes between members that test them. The runs have a frozen core, and on our test molecules r²SCAN's 2p shifts of Al, Si, P and S were on average 6 to 7% larger than all-electron PySCF's, by up to 0.6 eV, and some metals' were off by as large a share or more. A small shift whose initial- and final-state parts nearly cancel can be off by a larger one. A member with unlike atoms of an element gives the sort that its note names. Unless the quantity names an element, that atom can be of another element from one member to the next, as the one that binds comes first. Outside metals each face has its own zero, its vacuum level, so a change of binding energy between faces includes that of their potentials, and spectra wouldn't show it as it stands. Members can differ in their site and coverage, and their own records have the known errors."], "members": [{"member": "O", "note": "4f7/2 of surface Hf bonded to 5 O and 2 F, and to O of the species; its sort is unchecked against measurements", "r²SCAN": 0.45, "HSE06": 0.48, "PBEsol": 0.42}, {"member": "H2O", "note": "4f7/2 of surface Hf bonded to 4 O and 2 F, and to O of the species; its sort is unchecked against measurements", "r²SCAN": 0.2, "HSE06": 0.2, "PBEsol": 0.2}], "agreement": {"margin": 0.1, "all methods": {"on_each_member's_sign": {"agree": 2, "disagree": 0}, "on_each_pair's_order": {"agree": 1, "disagree": 0}}, "HSE06 against r²SCAN": {"on_each_member's_sign": {"agree": 2, "disagree": 0}, "on_each_pair's_order": {"agree": 1, "disagree": 0}, "mean_difference": 0.015, "mean_absolute_difference_as_percent_of_the_mean_size": 4.6, "mean_absolute_difference_in_changes_between_members_as_percent_of_their_mean_size": 12.0}, "PBEsol against r²SCAN": {"on_each_member's_sign": {"agree": 2, "disagree": 0}, "on_each_pair's_order": {"agree": 1, "disagree": 0}, "mean_difference": -0.015, "mean_absolute_difference_as_percent_of_the_mean_size": 4.6, "mean_absolute_difference_in_changes_between_members_as_percent_of_their_mean_size": 12.0}}}]}